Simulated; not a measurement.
{"material": "amorphous Si₇₀Y₃₀ oxide", "family": "silicate glasses and oxynitrides", "design": {"base": "Si", "second": "Y", "second_percent": 30, "third": null, "third_percent": 0, "fourth": null, "fourth_percent": 0, "nitrogen": 0}, "nominal_atomic_percent": {"O": 64.91, "Si": 24.56, "Y": 10.53}, "method": "One cell of this glass, which learned potentials quenched from the melt and DFT then relaxed. One cell's values scatter about the glass's. Springs kept the hot anions from pairing. So fast a quench leaves more disorder than a real glass has, and the composition may really crystallise or unmix. VASP then calculated the cells in r²SCAN+rVV10 at one k-point, without spin. A cell counts as relaxed if no force is over 0.15 eV/Å. A learned potential proposes how the ions follow a strain or a field, and directions in which it slides are pinned. That can leave one cell's modulus a fifth too high. The moduli are Voigt's averages, an upper bound. Neighbours are counted within 1.32 times the cation's usual distance to its three nearest anions, and their means are over the cations. The mean bond length averages each kind of bond's median. The formation energy is from the elements' crystals and molecules, whose runs had their own cutoff and k-meshes, with no correction. The electrons' responses are plain r²SCAN's. The spectrum is of independent electrons on a finer mesh, with the empty bands raised by HSE06's shift. Tauc's line is fitted where α is 30,000 to 200,000 per cm, and no gap is given where it ends well below the cells' lowest transitions. The index is at 633 nm, from ε∞ in a finite field, with that spectrum's dispersion.", "check_against_measurements": {"summary": "Against measurements on dense films and bulk glasses of oxides and oxynitrides, this method's mean error, and its root-mean-square error in a change, were: density 1% low and 5% (45 cases); Young's modulus 18% low and 21% (29 cases); index 1% high and 3% (34 cases); dielectric constant κ 3% low and 37% (76 cases); Tauc gap 13% low and 23% (31 cases, and 1 with no value). Over amorphous materials of all sorts, they were 1% high and 2% for 50 bond lengths, and 1% high and 13% for 53 coordination numbers. No formation energy or thermal conductivity was compared.", "properties": {"density": {"bar": "met", "least_change_taken_as_resolved": "12%"}, "Young's modulus": {"bar": "missed, with an error in a change of 21% (23% among films), against a bar of 11% and 64% for predicting no change", "least_change_taken_as_resolved": "26%"}, "refractive index": {"bar": "missed, with an error in a change of 4.1% among films, against a bar of 3.5% and 19% for predicting no change", "least_change_taken_as_resolved": "7%"}, "dielectric constant κ": {"bar": "missed, with an error in a change of 37% (45% among films), against a bar of 15% and 90% for predicting no change", "least_change_taken_as_resolved": "45%"}, "Tauc gap": {"bar": "missed, with an error in a change of 23%, against a bar of 9% and 39% for predicting no change", "least_change_taken_as_resolved": "26%"}, "mean bond length": {"bar": "missed, with an error in a change of 2.7% among films, against a bar of 2% and 22% for predicting no change", "least_change_taken_as_resolved": "4%"}, "mean coordination number": {"bar": "missed, with an error in a change of 13% (15% among films), against a bar of 10% and 69% for predicting no change", "least_change_taken_as_resolved": "17%"}}}, "atoms_in_the_cell": {"O": 66, "Si": 24, "Y": 12}, "density_g_per_cm3": 3.423, "youngs_modulus_gpa": 92.937, "mean_coordination": 4.861, "mean_bond_length_angstrom": 1.941, "formation_energy_ev_per_atom": -3.263, "bulk_modulus_gpa": 71.184, "shear_modulus_gpa": 36.236, "failures": [], "structure_from_the_learned_potential": {"cubic_cell_side_angstrom": 11.078, "positions_angstrom": {"O": [[8.92, 2.209, 2.387], [9.959, 4.361, 3.103], [0.679, 7.526, 4.626], [7.361, 8.977, 4.648], [10.21, 5.226, 0.111], [1.037, 6.905, 7.426], [5.412, 3.267, 0.076], [6.32, 7.126, 3.153], [0.218, 1.947, 3.707], [11.055, 10.63, 6.669], [5.057, 2.597, 8.235], [0.475, 4.246, 8.853], [7.418, 1.255, 0.636], [1.582, 6.308, 10.41], [7.785, 5.954, 1.336], [2.507, 8.43, 9.007], [6.589, 0.405, 8.772], [9.093, 6.345, 4.507], [7.883, 3.007, 7.636], [5.309, 0.252, 4.993], [6.461, 5.689, 5.544], [1.732, 0.275, 0.196], [5.248, 10.408, 2.337], [4.32, 0.787, 0.576], [2.298, 4.256, 3.455], [0.794, 8.752, 2.269], [7.455, 9.202, 7.731], [2.367, 0.666, 6.07], [0.226, 2.702, 1.327], [9.88, 11.004, 1.216], [2.998, 1.056, 2.884], [1.075, 10.223, 4.348], [9.86, 9.321, 3.935], [4.503, 4.81, 6.899], [0.146, 1.862, 7.873], [4.994, 9.554, 6.719], [2.589, 6.581, 2.34], [8.315, 8.427, 2.117], [3.606, 7.094, 7.07], [8.741, 6.964, 10.222], [5.298, 8.97, 9.324], [3.239, 8.961, 3.188], [6.134, 8.05, 0.705], [2.592, 3.04, 7.69], [9.552, 6.426, 7.229], [2.656, 8.49, 0.537], [0.783, 3.819, 6.149], [7.949, 10.905, 2.901], [3.212, 4.544, 0.966], [7.97, 9.888, 10.267], [7.88, 4.163, 10.695], [4.573, 6.737, 4.816], [2.158, 9.178, 6.522], [6.993, 2.301, 5.114], [5.484, 1.926, 2.9], [3.51, 0.362, 9.204], [6.018, 7.198, 7.336], [8.972, 3.927, 5.411], [7.225, 4.658, 3.474], [3.876, 4.606, 9.452], [4.841, 4.972, 2.938], [9.237, 0.116, 8.406], [4.336, 2.551, 5.313], [0.23, 8.405, 10.232], [9.252, 1.399, 6.101], [2.791, 2.584, 10.588]], "Si": [[8.213, 2.666, 6.127], [1.416, 10.469, 5.948], [3.943, 3.748, 10.822], [5.547, 1.785, 4.605], [1.805, 7.905, 10.353], [10.189, 0.774, 7.259], [5.829, 5.808, 4.007], [2.313, 7.887, 7.494], [8.638, 5.559, 11.048], [3.007, 0.916, 10.59], [0.952, 3.267, 7.664], [7.834, 10.453, 8.751], [8.552, 0.741, 1.685], [0.319, 8.836, 3.866], [2.418, 8.169, 2.118], [10.445, 2.859, 2.678], [7.063, 7.365, 1.746], [8.726, 4.845, 4.097], [4.886, 6.311, 6.411], [3.241, 5.123, 2.536], [4.451, 0.72, 2.242], [5.788, 8.754, 7.859], [8.333, 9.44, 3.475], [4.011, 3.8, 8.019]], "Y": [[4.356, 0.617, 7.232], [11.054, 5.877, 5.748], [2.224, 2.56, 4.756], [5.042, 9.235, 4.341], [5.77, 10.025, 11.067], [9.576, 8.947, 0.222], [6.904, 3.393, 1.64], [6.907, 2.513, 9.425], [7.966, 7.314, 6.186], [1.015, 4.237, 11.033], [0.97, 0.408, 2.132], [10.677, 6.417, 9.082]]}}, "structure_relaxed_by_dft": {"cubic_cell_side_angstrom": 11.07, "positions_angstrom": {"O": [[8.918, 2.223, 2.374], [9.959, 4.374, 3.101], [0.684, 7.517, 4.606], [7.345, 8.984, 4.654], [10.203, 5.22, 0.12], [1.05, 6.892, 7.407], [5.407, 3.254, 0.081], [6.316, 7.116, 3.16], [0.211, 1.95, 3.714], [11.048, 10.602, 6.665], [5.062, 2.593, 8.224], [0.466, 4.241, 8.845], [7.406, 1.254, 0.628], [1.595, 6.298, 10.391], [7.781, 5.955, 1.34], [2.505, 8.434, 8.987], [6.581, 0.398, 8.772], [9.075, 6.352, 4.502], [7.904, 3.014, 7.642], [5.278, 0.272, 4.99], [6.439, 5.666, 5.55], [1.724, 0.263, 0.198], [5.255, 10.397, 2.351], [4.314, 0.775, 0.585], [2.269, 4.268, 3.454], [0.784, 8.742, 2.249], [7.452, 9.19, 7.734], [2.365, 0.672, 6.066], [0.243, 2.708, 1.334], [9.874, 11.005, 1.218], [2.997, 1.06, 2.887], [1.07, 10.22, 4.335], [9.851, 9.318, 3.929], [4.465, 4.808, 6.895], [0.146, 1.849, 7.875], [5.001, 9.55, 6.722], [2.587, 6.583, 2.324], [8.294, 8.439, 2.117], [3.63, 7.109, 7.064], [8.734, 6.961, 10.209], [5.293, 8.944, 9.326], [3.223, 8.972, 3.18], [6.107, 8.037, 0.715], [2.587, 3.017, 7.709], [9.558, 6.424, 7.21], [2.666, 8.487, 0.526], [0.791, 3.811, 6.146], [7.947, 10.916, 2.907], [3.204, 4.534, 0.971], [7.964, 9.869, 10.273], [7.872, 4.161, 10.69], [4.561, 6.723, 4.807], [2.17, 9.171, 6.497], [6.99, 2.299, 5.124], [5.491, 1.927, 2.896], [3.521, 0.342, 9.208], [6.025, 7.183, 7.331], [8.973, 3.926, 5.401], [7.213, 4.655, 3.475], [3.869, 4.599, 9.449], [4.829, 4.963, 2.928], [9.235, 0.104, 8.407], [4.331, 2.598, 5.283], [0.233, 8.388, 10.216], [9.254, 1.392, 6.095], [2.793, 2.571, 10.585]], "Si": [[8.22, 2.666, 6.126], [1.418, 10.462, 5.934], [3.941, 3.742, 10.821], [5.542, 1.805, 4.602], [1.813, 7.897, 10.334], [10.184, 0.76, 7.256], [5.818, 5.793, 4.002], [2.323, 7.881, 7.475], [8.631, 5.559, 11.043], [3.004, 0.904, 10.589], [0.951, 3.255, 7.662], [7.829, 10.439, 8.756], [8.543, 0.752, 1.68], [0.316, 8.829, 3.85], [2.414, 8.17, 2.105], [10.439, 2.869, 2.68], [7.053, 7.364, 1.752], [8.718, 4.849, 4.09], [4.894, 6.295, 6.403], [3.228, 5.121, 2.534], [4.455, 0.721, 2.251], [5.785, 8.735, 7.86], [8.319, 9.446, 3.478], [4.003, 3.789, 8.017]], "Y": [[4.356, 0.61, 7.24], [11.058, 5.864, 5.729], [2.218, 2.561, 4.747], [5.024, 9.236, 4.352], [5.753, 10.009, 11.066], [9.595, 8.952, 0.228], [6.899, 3.406, 1.633], [6.913, 2.51, 9.424], [7.969, 7.317, 6.185], [1.013, 4.234, 11.019], [0.965, 0.42, 2.135], [10.669, 6.402, 9.062]]}}, "run_times": ["melt and quench on the learned potential PET-MAD-S 1.6 (with VASP's single points, to correct its pressure), 6 runs (97 to 102 atoms): 4,743 to 5,230 s each on 4 vCPUs (Intel Xeon).", "r²SCAN+rVV10 relaxation in VASP, 6 runs (97 to 102 atoms): 243 to 2,126 s each on 16 vCPUs (AMD EPYC, Intel Xeon).", "r²SCAN response to a field in VASP, 4 runs (97 atoms): 1,124 to 2,224 s each on 16 vCPUs (AMD EPYC).", "r²SCAN+rVV10 force constants in VASP, 4 runs (97 atoms): 371 to 760 s each on 16 vCPUs (AMD EPYC, Intel Xeon).", "r²SCAN+rVV10 elastic constants in VASP, 5 runs (97 to 102 atoms): 718 to 1,351 s each on 16 vCPUs (AMD EPYC).", "HSE06 levels in VASP, 4 runs (97 atoms): 129 to 435 s each on 16 vCPUs (AMD EPYC, Intel Xeon).", "r²SCAN optical spectrum in VASP, 4 runs (97 atoms): 457 to 766 s each on 16 vCPUs (AMD EPYC, Intel Xeon).", "r²SCAN response to a field in VASP (again, by damped steps, as the Born charges had missed their sum rule) (97 atoms): 3,181 s on 16 vCPUs (AMD EPYC).", "r²SCAN+rVV10 elastic constants in VASP, with no result: 1,025 s on 16 vCPUs (Intel Xeon)."]}